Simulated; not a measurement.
{"formula": "Rb5LiBi2", "space_group": "P6_3/mmc", "property": "electric field gradients and quadrupole couplings", "method": {"name": "r²SCAN+rVV10", "program": "dft", "known_error": "In our tests on 74 crystals, 83 quadrupole couplings of various elements lay typically 10% from the measured ones, and within 25% four times in five, though small ones can be far off."}, "notes": ["The gradients are for atoms at rest. Vzz is the tensor's principal value of largest size. A coupling is the size of eQVzz/h, for the isotope's tabulated quadrupole moment Q (Stone, IAEA, INDC(NDS)-0833, 2021, and for Bi arXiv:2503.19488). A site's number counts its element's sites in the structure's order. The gradients are calculated with harder PAW data than usual, which can change the gradients at elements other than Bi by about a tenth.", "Spin–orbit coupling is left out, which can move the gradients at and beside Bi. In our tests it moved some heavy elements' by next to nothing, and Bi's in Bi₂Se₃ by over half.", "The remaining notes are on the crystal's structure and ground state.", "Without spin–orbit coupling, the gap in r²SCAN+rVV10 of a compound of Pb, Bi or Po can be far wider than the real one, as it is in PbTe and Bi₂Te₃.", "With spin–orbit coupling a gap in r²SCAN+rVV10 is usually too narrow, so it needn't be nearer the real one than the gap without."], "structure": {"cell": {"a": 6.383, "c": 21.247}, "sites": [["Rb", "2c", "1/3", "2/3", 0.25], ["Rb", "4e", 0, 0, 0.1367], ["Rb", "4f", "1/3", "2/3", 0.0519], ["Li", "2d", "1/3", "2/3", 0.75], ["Bi", "4f", "1/3", "2/3", 0.6241]], "relaxed_in": "r²SCAN+rVV10", "starting_structure": "a calculated one from the Alexandria database"}, "values": {"sites": {"Rb1": {"Vzz_1e21_V_per_m2": 0.24, "asymmetry": 0.0, "isotope": "87Rb", "quadrupole_coupling_size_MHz": 0.776, "highest_NQR_line_MHz": 0.388}, "Rb2": {"Vzz_1e21_V_per_m2": 8.3, "asymmetry": 0.0, "isotope": "87Rb", "quadrupole_coupling_size_MHz": 26.8, "highest_NQR_line_MHz": 13.4}, "Rb3": {"Vzz_1e21_V_per_m2": -1.59, "asymmetry": 0.0, "isotope": "87Rb", "quadrupole_coupling_size_MHz": 5.14, "highest_NQR_line_MHz": 2.57}, "Li": {"Vzz_1e21_V_per_m2": -0.29, "asymmetry": 0.0, "isotope": "7Li", "quadrupole_coupling_size_MHz": 0.277, "highest_NQR_line_MHz": 0.138}, "Bi": {"Vzz_1e21_V_per_m2": -3.08, "asymmetry": 0.0, "Vzz_axis": "along c (towards a neighbouring Li)", "isotope": "209Bi", "quadrupole_coupling_size_MHz": 31.4, "highest_NQR_line_MHz": 5.23}}}, "ground_state": {"method": "r²SCAN+rVV10", "program": "dft", "energy_above_hull_meV_per_atom": 18, "magnetic_order": "none"}, "notes_on_the_results": {"notes": ["By Löwdin's projections, Bi's p orbital along the axis of Vzz holds 1.55 electrons, and the two across it 1.58 each on average. These counts move charge from anions to cations, so they compare only between sites with like neighbours, and to about 0.03 electron. In our tests an imbalance of under 0.2 electron followed the gradient poorly.", "The remaining notes are on the crystal's structure and ground state.", "Spin–orbit coupling takes the ground state's density of states at the Fermi level from 0.00 to 0.15 per eV per atom."]}, "run_times": {"this_property": ["r²SCAN+rVV10 single point with electric field gradients (16 atoms, 72 k-points, 800 eV cutoff): 3.2 min on 4 vCPUs (Intel Xeon).", "r²SCAN+rVV10 single point (16 atoms, 72 k-points): 50 s on 4 vCPUs (Intel Xeon).", "Together these used 16 vCPU-minutes."]}}